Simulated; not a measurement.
{"formula": "Fe2AuAl3", "space_group": "P4/mmm", "property": "magnetic ground state among collinear orders", "method": {"name": "r²SCAN", "program": "dft", "known_error": "On metals of V to Ni other than oxides and halides in our tests, it told rightly whether a magnet has a net moment or is an antiferromagnet in 82 of 96, made strong magnets' net moments 14% too large on average, and gave moments to 13 of 22 that have no magnetic order. Its competing phases and elements may have used any of our builds. Put on one zero, their energies agreed within 0.13 meV per atom in nine of ten, but about one magnetic run in fifty ended in another state."}, "notes": ["The moments are spins alone, and a site's is that within a sphere whose radius is about 0.4 of its atom's shortest bond.", "The values with spin–orbit coupling rest on a further run, with no atom moved and the spins started along c. All the others leave it out.", "r²SCAN puts the magnetic metals Cr, Fe and Co too low in energy beside many of their compounds, so one that has been made can seem unstable, most of all where that element is among its competing phases.", "Plain r²SCAN's moments in the antiferromagnetic metals that we tested were about right where the measured ones are large, but 1 to 2 μB too high where those are about 2 μB or less. Plain r²SCAN also gives moments, small or large, to many metals that have no magnetic order."], "caution": "Some of these results are doubtful; see the notes after them.", "structure": {"cell": {"a": 2.972, "c": 9.06}, "sites": [["Fe", "2g", 0, 0, 0.34], ["Au", "1a", 0, 0, 0], ["Al", "1d", 0.5, 0.5, 0.5], ["Al", "2h", 0.5, 0.5, 0.1982]], "relaxed_in": "r²SCAN", "starting_structure": "a calculated one from the Alexandria database"}, "values": {"magnetic_order": "antiferromagnetic", "kind_of_order_is_decided_in_this_method": true, "net_moment_μB_per_formula_unit": 0.0, "site_moments_μB": {"Fe": [1.65, -1.65], "Au": [0.03, -0.03]}, "with_spin_orbit": {"sizes_of_spin_moments_μB": {"Fe": 1.65}}, "without_it_on_the_same_k_points": {"sizes_of_spin_moments_μB": {"Fe": 1.65}}, "list_of_orders": [{"order": "spins opposed in all of the Fe–Fe pairs at 2.87 Å, all at 2.97 Å and none at 6.12 Å", "energy_meV_per_magnetic_atom": -148}, {"order": "the ground state's order (spins opposed in none of the Fe–Fe pairs at 2.87 Å, all at 2.97 Å and none at 6.12 Å)", "energy_meV_per_magnetic_atom": -147}, {"order": "spins opposed in all of the Fe–Fe pairs at 2.87 Å, all at 2.97 Å and all at 6.12 Å (1.3 μB on Fe)", "energy_meV_per_magnetic_atom": -138}, {"order": "spins opposed in none of the Fe–Fe pairs at 2.87 Å, half at 2.97 Å and all at 6.12 Å", "energy_meV_per_magnetic_atom": -33}, {"order": "parallel spins", "energy_meV_per_magnetic_atom": 0}]}, "ground_state": {"method": "r²SCAN", "program": "dft", "energy_above_hull_meV_per_atom": 119}, "notes_on_the_results": {"notes": ["By their coarse meshes of k-points, the list's energies can be several meV off.", "Spins are parallel out to 2.90 Å, and opposed in all of the Fe–Fe pairs at 2.97 Å and in all at 4.15 Å. The spins form alternating (110) layers, 2.1 Å apart.", "This is the lowest state found from 26 collinear starts. The list's distances and energies, per Fe, are from rougher runs with fewer k-points, on one structure close to the final one. With the two compared states relaxed and with the full k-points, this state lies 40 meV per Fe below parallel spins. The order that is lowest in the list ends 3.2 meV per Fe above this one. The list leaves out further states, from +11.6 up."]}}